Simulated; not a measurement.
{"formula": "RbCl", "space_group": "Fm-3m", "property": "the optical frequencies, with the atoms that move in each", "method": {"name": "lattice dynamics at Γ, starting from the crystal as relaxed in r²SCAN0", "program": "our DFT code", "run_in": "r²SCAN0", "as_run": ["Our DFT code calculated the vibrations at Γ by perturbation theory in r²SCAN0, for the relaxed crystal."], "in_general": "The harmonic frequencies at the zone centre of the primitive cell are calculated in the ground state's own method and magnetic order, for a metal or an insulator. They leave out the longitudinal shift, anharmonicity and the rest of the zone, so they can't show that a crystal is stable. Against 15 or more crystals' measurements, r²SCAN's and HSE06's highest frequency was typically 2 or 3% off, more if soft. Our DFT code gives the force constants, or VASP the forces on displaced atoms, from which our own scripts take them. The scripts impose the crystal's symmetry and the acoustic sum rule, and find the modes."}, "notes": ["Our DFT code calculated the vibrations at Γ by perturbation theory in r²SCAN0, for the relaxed crystal."], "structure": {"cell": {"a": 6.599}, "sites": [["Rb", "4a", 0, 0, 0], ["Cl", "4b", 0.5, 0.5, 0.5]], "relaxed_in": "r²SCAN0", "starting_structure": "a measured one from the Crystallography Open Database"}, "values": {"lowest_optical_vibration_at_Γ_in_cm⁻¹": 118, "highest_vibration_at_Γ_without_the_longitudinal_shift_in_cm⁻¹": 118}, "notes_on_the_results": {"notes": ["Optical vibrations at Γ in cm⁻¹: 118 (×3). Its kinetic energy is 71% Cl and 29% Rb. In a polar crystal these are the transverse frequencies.", "Each element's frequency in cm⁻¹, if one of its atoms moved in every primitive cell, all in step, with the other atoms held, as a root mean square over sites and directions: Rb 64 and Cl 99. The root mean square of all the frequencies at Γ, with the three acoustic ones as zero, is 84 cm⁻¹."]}, "run_times": {"this_calculation": ["Our DFT code, r²SCAN0 DFPT Γ-point phonons with their ground state (2 atoms, 5×5×5 k-mesh): 17 s on 16 vCPUs (Intel Xeon)."]}}